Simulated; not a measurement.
{"formula": "YAg2Al", "space_group": "Fm-3m", "property": "optical response and colour of a metal", "method": {"name": "r²SCAN", "program": "dft", "known_error": "In our tests on 21 metals, its reflectance near 633 nm missed the measured one by 4 percentage points in the median, but by 19 to 28 in copper, TiN and AuAl₂, and in an earlier test by 38 in VN."}, "notes": ["The spectrum is that of independent particles, without local fields or spin–orbit coupling. The free electrons' damping isn't calculated, but taken as 0.1 eV. The transitions between bands are smeared by 0.1 eV, and their lifetimes, which would smooth peaks and dips, are left out.", "A reflectance is a flat surface's at normal incidence, and the colour is that of its mirror reflection in daylight. They and ε are means over polarisations. The film is free-standing and has that mean ε, and the sunlight is AM1.5G. The sphere is far smaller than the wavelength, and a value for a range is a mean over photon energy. The dip is the lowest clear local minimum from 390 to 750 nm, and its place is only rough.", "r²SCAN puts the filled d bands of Ag too high, so any transitions from them begin too low, in a true metal by some tenths of an eV.", "The lowest plasmon is taken as the first energy at which ε₁ rises through zero with an ε₂ under 2, or under 5 if that zero is sharp. The strongest peak of energy loss can lie far higher. Over 8 eV ε₁ often grazes zero, so the plasmon can be many eV wide, and another zero could have counted. Its energy hasn't been tested against measurement."], "values": {"unscreened_plasma_energy_of_free_electrons_eV": 4.92, "lowest_plasmon_eV": 12.54, "interband_onset_eV": null, "reflectance_percent": {"450 nm": 52, "550 nm": 58, "633 nm": 50, "650 nm": 48}, "permittivity_at_633_nm": {"ε1": 4.0, "ε2": 19}, "dip_in_reflectance": {"wavelength_nm": 660, "reflectance_percent": 48}, "interband_ε2": {"0.5 eV": 15, "0.75 eV": 16, "1 eV": 26, "1.25 eV": 23, "1.5 eV": 19, "2 eV": 20, "3 eV": 9.3, "5 eV": 7.3}, "colour_CIELAB": {"L*": 79, "a*": -5, "b*": 4, "C*": 6}, "sunlight_absorbed_by_an_opaque_piece_percent": 44, "daylight_through_a_10_nm_film_percent": 23, "absorption_of_a_small_sphere_in_water_um2_per_um3": {"400 to 700 nm": 19, "700 to 1350 nm": 6.7}, "mean_interband_ε2_from_800_to_2500_nm": 21}, "structure": {"cell": {"a": 6.8}, "sites": [["Y", "4a", 0, 0, 0], ["Ag", "8c", 0.25, 0.25, 0.25], ["Al", "4b", 0.5, 0.5, 0.5]], "relaxed_in": "r²SCAN", "starting_structure": "a calculated one from the Alexandria database"}, "ground_state": {"method": "r²SCAN", "program": "dft", "energy_above_hull_meV_per_atom": 51, "magnetic_order": "none"}, "notes_on_the_results": {"notes": ["The mean ε₁ first rises through zero at 1.72 eV, but with an ε₂ of 17 that is too damped to count as a plasmon. The lowest zero that is sharp, or has little loss, is the plasmon at 12.54 eV.", "Up to 8 eV, the mean ε₂ of the transitions between bands has local peaks of 26 at 1.0 eV and 22 at 2.1 eV. It is already over 1 at 0.3 eV, the lowest energy that is looked at, so no onset is given. A clear window, in which it stays under 1 just above the plasmon, is looked for only where the plasmon lies under 5 eV.", "The absorption of a small sphere of it in water has no strong, clear peak between 0.5 and 5 eV, but rises to 71 μm² per μm³ by 5 eV. The sphere's plasmon needs ε₁ near −3.5 and a small ε₂."]}, "run_times": {"this_property": ["r²SCAN single point with independent-particle optics (4 atoms, 9×9×9 k-mesh, 56 bands, k·p interpolation between the k-points): 18 s on 4 vCPUs (AMD EPYC)."]}}